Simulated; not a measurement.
{"series": "Guests put into the same voids of amorphous Ru₅₀Ti₅₀, in which only the guest changes", "guest": "Zn", "host": "amorphous Ru₅₀Ti₅₀", "what": "One extra Zn atom, put in turn into each cell's roomiest void and the roomiest that lies 4.5 Å or more from that, and the lowest way that was found out of the place in which it comes to rest. That can be the site of a host atom, which it has pushed away. These are single hops, often uphill or with neighbours moving too, and not a path across the film.", "method": "Plane-wave PAW DFT in our DFT code, in neutral cells at the host's own lattice, with a Gaussian smearing of 0.1 eV and no vibrational terms. r²SCAN relaxed the atoms to about 0.025 eV/Å, and ran climbing-image elastic bands to 0.06, at the one k-point (¼, ¼, ¼) and without the program's default test that a top has only one unstable direction. Its energies are single points with a search for lower electronic states, on a shifted 2×2×2 mesh, with a smooth cutoff centred on 510 eV, and are extrapolated to no smearing. PBEsol and RPBE have the same structures, scaled to the host's volume in that functional, with no relaxation or search of their own, so a very low barrier can come out negative. They start from r²SCAN's state, or for a foreign guest from V to Ni afresh, with a moment on it.", "search": "The learned potential PET-MAD-S 1.6 let the guest fall, up to six times, to any lower state that it found within 2 Å or behind a barrier under 0.3 eV. It then pulled it in up to 16 directions until it rested in a well 2 Å or more away, and relaxed up to six of those paths. r²SCAN ran up to four of the lowest. From r²SCAN's start, another learned potential then made bands to up to 32 points around the guest, and r²SCAN ran up to three of the lowest. Where r²SCAN met a lower start, both searches proposed again from there, for up to six rounds in all. r²SCAN's lowest band from the last start that moves the guest 1.8 Å or more is given, with any that ends in a well preferred.", "definitions": "The solution energy is the cell's with the guest, less the host's and that of an atom of the guest's element. Where the host relaxed to a lower state once the guest was taken out, that state is the reference (host_settled_by_eV). The barrier is the path's top over its start, and the top over the element is the sum of those two. Any settling of the glass along the path counts in its top and end. An element's reference is its crystal, relaxed in each functional: hexagonal close-packed Zn. A rate is (kT/h) exp(−barrier/kT), with that prefactor assumed, for a guest that is already at the start. It ignores the hop back, and so is no rate of diffusion. Neighbours lie within 0.45 Å of the sum of the two covalent radii. Charges and volumes are Bader's, and are null where the program warned of unstable basins at or beside the guest, and for Be, whose charges proved erratic. Moments are Hirshfeld's, and in a host that is otherwise no magnet a small one on the cell alone may be an artefact. atoms_near lists those within 3.6 Å of the guest, by their x, y and z from it in Å. band is at the one k-point, and gives each image's distance of the guest from its start in Å, and its energy in eV. Of the other bands, an unfinished one was usually stopped as too high, so its top is no saddle, and one to no well ends under 0.05 eV below its top. band's_warnings are the program's own codes. estimated_change_at_a_relaxed_volume_eV comes from the pressures and the bulk modulus, and isn't included in any value.", "lab_check": "This missed its check. In 16 scored cases in glasses of metals alone, the main method's mean barrier was on average 48% from the measured activation energy of diffusion (Hahn et al., 1987; Dörner and Mehrer, 1991; Sharma et al., 1994; Faupel et al., 2003; Rigoni et al., 2024), and too low in all, where our mark was 20%. So these single hops' barriers and rates shouldn't be taken for those of long-range diffusion. Changes between guests in one glass were off by a mean of 0.18 eV, or 65% of their measured size, and 8 of the 8 over 0.3 eV had the right sign. Ag's mean barrier in CuZr was 32% over a doubtful measurement that we had set aside beforehand. No solution energy was checked.", "known_errors": "Sites differ, so in nitrides and carbides a case's mean solution energy has a standard error of about 0.24 eV (34% of its typical size), and its mean barrier one of 0.23 eV (18%). In other hosts those are 0.16 eV (26%) and 0.18 eV (16%). A missed path leaves a barrier too high, and a missed site leaves a solution energy too high and usually its barrier too low. A settling of the glass that no run exposed counts as binding, and leaves a solution energy too low. The later rounds of the search lowered the first round's top by over 0.1 eV in 161 of 791 voids. In 5% of hops the motion across the top is chiefly the host's, so the barrier of the guest's own step may differ. In 15 cases, a search twice as hard from another seed moved 90 solution energies by a mean of 0.24 eV (31% of their mean size): 22 down and 14 up by over 0.1 eV, and at worst by 2.0. It moved 88 barriers by a mean of 0.29 eV (22% of their mean size): 22 down and 24 up by over 0.1 eV, and at worst by 2.5. It moved those 15 cases' mean barriers by a mean of 0.16 eV (12% of their mean size). Going from the one k-point to the mesh moved 1309 barriers of voids and vacancies by a mean of 0.05 eV (5% of their mean size), and a 3×3×3 mesh then moved 16 voids' barriers by a mean of 0.02 eV (1% of their mean size). VASP's r²SCAN, on the same structures, differed from 23 barriers by a mean of 0.005 eV (0.5% of their mean size). The test of a top's order left 13 voids' barriers unchanged, 12 of them in metallic glasses. Three more, in trial cells of nitrides, gave no comparison, as the repeat found a lower start. No larger cell was tried.", "the_host": {"cells": "3 periodic cells with no surface, chosen from four or five for a low energy and no strong Bragg peak, though so small a cell can be partly ordered or demixed. Learned potentials quenched them from the melt (NEP89, under 1 GPa, at about 100 K/ps; PET-MAD-S 1.6 at about 100 and 2000 K/ps). The learned PET-MAD-S 1.6 annealed each briefly and kept whichever of 510 or more local disturbances, swaps of unlike atoms among them, lowered it, and r²SCAN relaxed it to about zero stress. Such a glass can still settle further, and a deposited film can be more porous, less pure or crystalline.", "atoms_in_a_cell": {"Ru": 50, "Ti": 50}, "in_r²SCAN_without_spin": {"density_g_cm3": 8.17, "one_cell's_rough_bulk_modulus_GPa": 200, "states_at_the_Fermi_level_per_eV_and_atom": 0.7, "mean_Bader_charges_e": {"Ru": -1.29, "Ti": 1.29}}}, "over_the_voids": {"solution_energy_eV": {"count": 5, "r²SCAN's_range": [-0.9, 1.2], "r²SCAN's_standard_error": 0.34, "methods'_agreement_beyond_0.05_eV": {"on_each_member's_sign": {"agree": 4, "disagree": 0, "too_close_to_tell": 1}, "on_each_pair's_order": {"agree": 10, "disagree": 0}}}, "barrier_eV": {"count": 5, "r²SCAN's_range": [0.72, 1.63], "r²SCAN's_standard_error": 0.17, "methods'_agreement_beyond_0.05_eV": {"on_each_member's_sign": {"agree": 5, "disagree": 0}, "on_each_pair's_order": {"agree": 7, "disagree": 0, "too_close_to_tell": 3}}}, "top_over_the_element_eV": {"count": 5, "r²SCAN's_range": [0.73, 2.05], "r²SCAN's_standard_error": 0.26, "methods'_agreement_beyond_0.05_eV": {"on_each_member's_sign": {"agree": 5, "disagree": 0}, "on_each_pair's_order": {"agree": 9, "disagree": 0, "too_close_to_tell": 1}}}}, "voids": [{"cell": 1, "solution_energy_eV": {"PBEsol": 0.5, "RPBE": 0.6}, "barrier_eV": {"PBEsol": 0.93, "RPBE": 0.85}, "top_over_the_element_eV": {"PBEsol": 1.44, "RPBE": 1.44}, "end_over_start_eV": {"RPBE": 0.52}, "log10_of_the_hop's_rate_per_s": {"100 °C": {"r²SCAN": -1.0, "PBEsol": 0.3, "RPBE": 1.5, "spread": 2.5}, "400 °C": {"r²SCAN": 5.4, "PBEsol": 6.2, "RPBE": 6.8, "spread": 1.4}}, "in_r²SCAN": {"start's_distance_from_the_void_Å": 0.3, "at_the_start": {"neighbours": {"Ru": {"count": 6, "shortest_Å": 2.5, "mean_Å": 2.68}, "Ti": {"count": 5, "shortest_Å": 2.46, "mean_Å": 2.68}}, "charge_e": -0.29, "volume_Å³": 12.9, "moment_μB": 0.0, "atoms_near": "Ti -1.10 2.14 -0.55; Ti 0.79 0.41 2.30; Ru 2.36 -0.84 -0.02; Ru -1.86 -0.76 -1.55; Ti 0.92 -0.65 -2.32; Ru 0.11 -2.52 -0.56; Ti -1.82 -1.55 1.12; Ru -1.50 1.21 1.92; Ru 1.25 1.73 -1.72; Ru 1.00 2.67 0.85; Ti 0.99 -2.43 1.94; Ti 3.18 1.48 0.13; Ti -3.50 0.65 0.11"}, "host_atoms_displaced_over_1_Å_at_the_start": {}, "rise_in_the_cell's_pressure_on_insertion_GPa": 1.54, "estimated_change_at_a_relaxed_volume_eV": {"solution_energy": -0.05, "barrier": -0.03}, "at_the_top": {"neighbours": {"Ru": {"count": 6, "shortest_Å": 2.51, "mean_Å": 2.7}, "Ti": {"count": 6, "shortest_Å": 2.61, "mean_Å": 2.82}}, "charge_e": -0.17, "volume_Å³": 13.5, "moment_μB": 0.0}, "moving_most_across_the_top": "Ti, 2.7 Å from the guest", "at_the_end": {"neighbours": {"Ru": {"count": 6, "shortest_Å": 2.57, "mean_Å": 2.72}, "Ti": {"count": 6, "shortest_Å": 2.7, "mean_Å": 2.84}}, "charge_e": -0.17, "volume_Å³": 14.0, "moment_μB": 0.0}, "jump_Å": 2.21, "neighbours_left_behind": 5, "other_atoms_that_moved_over_1_Å": ["Ti 2.3", "Ti 1.1"], "band": [[0.0, 0.0], [0.2, 0.18], [0.4, 0.75], [0.5, 1.07], [0.8, 0.92], [1.2, 0.9], [1.7, 0.86], [1.8, 0.95], [2.0, 0.91], [2.1, 0.75], [2.2, 0.67]], "other_bands'_tops_eV": ["1.14", "1.26", "1.26", "1.14 (to no well)", "1.75 (unfinished)"], "moved_with_spin": false, "rise_in_the_cell's_pressure_from_start_to_top_GPa": 0.35}}, {"cell": 1, "took_the_site_of_a_host_atom": "Ti", "solution_energy_eV": {"r²SCAN": 1.2, "PBEsol": 1.12, "RPBE": 1.14}, "barrier_eV": {"r²SCAN": 0.85, "PBEsol": 0.8, "RPBE": 0.72}, "top_over_the_element_eV": {"r²SCAN": 2.05, "PBEsol": 1.92, "RPBE": 1.86}, "end_over_start_eV": {"r²SCAN": -0.23, "PBEsol": -0.21, "RPBE": -0.19}, "log10_of_the_hop's_rate_per_s": {"100 °C": {"r²SCAN": 1.3, "PBEsol": 2.1, "RPBE": 3.1, "spread": 1.8}, "400 °C": {"r²SCAN": 6.7, "PBEsol": 7.1, "RPBE": 7.7, "spread": 1.0}}, "in_r²SCAN": {"start's_distance_from_the_void_Å": 2.2, "at_the_start": {"neighbours": {"Ru": {"count": 6, "shortest_Å": 2.57, "mean_Å": 2.72}, "Ti": {"count": 7, "shortest_Å": 2.82, "mean_Å": 2.99}}, "charge_e": -0.11, "volume_Å³": 14.2, "moment_μB": 0.0}, "host_atoms_displaced_over_1_Å_at_the_start": {"Ti": 2}, "rise_in_the_cell's_pressure_on_insertion_GPa": 1.89, "estimated_change_at_a_relaxed_volume_eV": {"solution_energy": -0.08, "barrier": -0.04}, "at_the_top": {"neighbours": {"Ru": {"count": 3, "shortest_Å": 2.41, "mean_Å": 2.61}, "Ti": {"count": 7, "shortest_Å": 2.42, "mean_Å": 2.75}}, "charge_e": -0.56, "volume_Å³": 15.6, "moment_μB": 0.0, "atoms_near": "Ru 0.09 1.94 1.43; Ti -1.62 -0.56 -1.72; Ti 2.41 0.25 0.74; Ru -1.87 -1.79 0.47; Ti 0.13 -1.64 2.15; Ru -1.22 2.19 -1.21; Ti 1.77 -0.70 -2.05; Ti 1.36 2.42 -0.73; Ti 0.57 -2.80 -0.53; Ti -2.82 1.06 0.37; Ru 2.47 -2.22 1.10; Ru 1.64 0.37 3.08; Ru 0.90 1.36 -3.12"}, "moving_most_across_the_top": "the guest", "at_the_end": {"neighbours": {"Ru": {"count": 5, "shortest_Å": 2.57, "mean_Å": 2.74}, "Ti": {"count": 6, "shortest_Å": 2.48, "mean_Å": 2.71}}, "charge_e": -0.47, "volume_Å³": 14.7, "moment_μB": 0.0}, "jump_Å": 2.9, "neighbours_left_behind": 7, "other_atoms_that_moved_over_1_Å": ["Ti 3.0", "Ti 1.6", "Ti 1.2"], "band": [[0.0, 0.0], [0.3, 0.28], [0.6, 0.22], [1.2, 0.34], [1.9, 0.45], [1.9, 0.8], [2.4, 0.85], [2.6, 0.49], [2.7, 0.11], [2.9, -0.2], [2.9, -0.2]], "band's_warnings": ["neb_end_point"], "other_bands'_tops_eV": ["0.97", "1.03", "1.21 (unfinished)", "1.22 (unfinished)", "1.23 (unfinished)"], "moved_with_spin": false, "rise_in_the_cell's_pressure_from_start_to_top_GPa": 0.4}}, {"cell": 2, "doubts": ["Some of these results are doubtful; see the notes after them."], "solution_energy_eV": {"r²SCAN": -0.9, "PBEsol": -1.11, "RPBE": -0.9}, "barrier_eV": {"r²SCAN": 1.63, "PBEsol": 1.83, "RPBE": 1.7}, "top_over_the_element_eV": {"r²SCAN": 0.73, "PBEsol": 0.72, "RPBE": 0.8}, "end_over_start_eV": {"r²SCAN": -0.09, "PBEsol": 0.32}, "log10_of_the_hop's_rate_per_s": {"100 °C": {"r²SCAN": -9.1, "PBEsol": -11.9, "RPBE": -10.1, "spread": 2.8}, "400 °C": {"r²SCAN": 1.0, "PBEsol": -0.6, "RPBE": 0.4, "spread": 1.6}}, "in_r²SCAN": {"start's_distance_from_the_void_Å": 1.1, "at_the_start": {"neighbours": {"Ru": {"count": 6, "shortest_Å": 2.49, "mean_Å": 2.67}, "Ti": {"count": 5, "shortest_Å": 2.6, "mean_Å": 2.85}}, "charge_e": -0.35, "volume_Å³": 15.1, "moment_μB": 0.0, "atoms_near": "Ru -1.82 1.50 0.79; Ru 1.54 0.02 -2.05; Ti 0.51 -2.35 -0.99; Ti -1.16 -0.64 2.23; Ru 2.27 1.28 0.01; Ru -0.36 2.04 -1.69; Ru 0.88 1.14 2.42; Ru -0.97 -0.87 -2.55; Ti 0.35 2.88 0.66; Ti -2.67 -1.34 -0.07; Ti 1.54 -1.72 2.04; Ti -2.73 1.11 -1.99; Ti 3.43 -1.04 -0.16"}, "host_atoms_displaced_over_1_Å_at_the_start": {"Ru": 1}, "rise_in_the_cell's_pressure_on_insertion_GPa": 1.3, "estimated_change_at_a_relaxed_volume_eV": {"solution_energy": -0.04, "barrier": -0.04}, "at_the_top": {"neighbours": {"Ru": {"count": 5, "shortest_Å": 2.4, "mean_Å": 2.63}, "Ti": {"count": 5, "shortest_Å": 2.56, "mean_Å": 2.85}}, "charge_e": -0.13, "volume_Å³": 13.9, "moment_μB": 0.0, "cell's_moment_μB": 0.3}, "moving_most_across_the_top": "the guest", "at_the_end": {"neighbours": {"Ru": {"count": 5, "shortest_Å": 2.46, "mean_Å": 2.52}, "Ti": {"count": 5, "shortest_Å": 2.57, "mean_Å": 2.67}}, "charge_e": null, "moment_μB": 0.0}, "jump_Å": 2.84, "neighbours_left_behind": 6, "other_atoms_that_moved_over_1_Å": ["Ru 2.4", "Ru 2.0", "Ti 1.4", "Ti 1.4", "Ru 1.1", "Ti 1.1", "Ru 1.1", "Ru 1.0"], "band": [[0.0, 0.0], [0.8, 0.68], [1.4, 0.54], [1.5, 0.95], [1.7, 1.8], [2.1], [3.0, 1.51], [3.1, 0.59], [2.9, -0.08], [2.8, -0.57], [2.8, -0.09]], "band's_warnings": ["neb_end_point"], "other_bands'_tops_eV": ["1.91", "2.23", "2.24 (unfinished)", "2.39 (unfinished)", "2.63 (unfinished)"], "moved_with_spin": false, "rise_in_the_cell's_pressure_from_start_to_top_GPa": 0.57}, "notes_on_the_results": {"doubts": ["Between its ends the band dips 0.5 eV below both, so the barrier isn't that of leaving the lowest state on the way."]}}, {"cell": 2, "no_barrier": "The cell has largely crystallised around this guest, so this place gives no value."}, {"cell": 3, "solution_energy_eV": {"r²SCAN": 0.01, "PBEsol": -0.03, "RPBE": 0.13}, "barrier_eV": {"r²SCAN": 0.72, "PBEsol": 0.82}, "top_over_the_element_eV": {"r²SCAN": 0.73, "PBEsol": 0.79, "RPBE": 0.76}, "end_over_start_eV": {"r²SCAN": -0.04, "PBEsol": 0.14, "RPBE": -0.09}, "log10_of_the_hop's_rate_per_s": {"100 °C": {"r²SCAN": 3.1, "PBEsol": 1.8, "RPBE": 4.4, "spread": 2.6}, "400 °C": {"r²SCAN": 7.7, "PBEsol": 7.0, "RPBE": 8.4, "spread": 1.4}}, "host_settled_by_eV": {"r²SCAN": 0.29}, "in_r²SCAN": {"start's_distance_from_the_void_Å": 0.4, "at_the_start": {"neighbours": {"Ru": {"count": 5, "shortest_Å": 2.46, "mean_Å": 2.64}, "Ti": {"count": 5, "shortest_Å": 2.47, "mean_Å": 2.53}}, "charge_e": -0.53, "volume_Å³": 13.5, "moment_μB": 0.0}, "host_atoms_displaced_over_1_Å_at_the_start": {}, "rise_in_the_cell's_pressure_on_insertion_GPa": 1.4, "estimated_change_at_a_relaxed_volume_eV": {"solution_energy": -0.03, "barrier": -0.03}, "at_the_top": {"neighbours": {"Ru": {"count": 5, "shortest_Å": 2.44, "mean_Å": 2.7}, "Ti": {"count": 5, "shortest_Å": 2.52, "mean_Å": 2.7}}, "charge_e": -0.27, "volume_Å³": 14.4, "moment_μB": 0.0, "atoms_near": "Ru -1.64 1.04 -1.48; Ti 2.16 -0.72 -1.08; Ti -0.87 -0.60 2.33; Ru 0.44 -2.37 1.00; Ti 0.59 2.08 1.50; Ru 1.83 1.74 -0.86; Ti -0.99 -2.08 -1.64; Ru -1.99 1.48 1.44; Ru 0.52 -0.05 -2.88; Ti -2.85 -0.68 0.37; Ru -0.76 3.34 -0.39; Ti 3.27 0.80 1.22"}, "moving_most_across_the_top": "Ru, 2.4 Å from the guest", "at_the_end": {"neighbours": {"Ru": {"count": 5, "shortest_Å": 2.5, "mean_Å": 2.66}, "Ti": {"count": 7, "shortest_Å": 2.69, "mean_Å": 2.9}}, "charge_e": -0.16, "volume_Å³": 14.3, "moment_μB": 0.0}, "jump_Å": 2.64, "neighbours_left_behind": 5, "other_atoms_that_moved_over_1_Å": ["Ru 2.3", "Ti 1.5", "Ru 1.0"], "band": [[0.0, 0.0], [0.1, 0.09], [0.2, 0.42], [0.3, 0.63], [0.7, 0.69], [1.4, 0.64], [1.5, 0.63], [1.7, 0.73], [1.9, 0.5], [2.2, 0.03], [2.6, -0.1]], "other_bands'_tops_eV": ["0.74", "0.37 (to no well)", "1.13 (unfinished)", "1.45 (unfinished)"], "moved_with_spin": false, "rise_in_the_cell's_pressure_from_start_to_top_GPa": 0.49}}, {"cell": 3, "took_the_site_of_a_host_atom": "Ti", "solution_energy_eV": {"r²SCAN": 0.26, "PBEsol": 0.15, "RPBE": 0.28}, "barrier_eV": {"r²SCAN": 0.77, "PBEsol": 0.84, "RPBE": 0.75}, "top_over_the_element_eV": {"PBEsol": 0.99, "RPBE": 1.04}, "end_over_start_eV": {"r²SCAN": 0.51, "PBEsol": 0.62, "RPBE": 0.53}, "log10_of_the_hop's_rate_per_s": {"100 °C": {"r²SCAN": 2.5, "PBEsol": 1.5, "RPBE": 2.7, "spread": 1.2}, "400 °C": {"r²SCAN": 7.4, "PBEsol": 6.8, "RPBE": 7.5, "spread": 0.7}}, "host_settled_by_eV": {"r²SCAN": 0.29}, "in_r²SCAN": {"start's_distance_from_the_void_Å": 1.2, "at_the_start": {"neighbours": {"Ru": {"count": 5, "shortest_Å": 2.59, "mean_Å": 2.69}, "Ti": {"count": 6, "shortest_Å": 2.55, "mean_Å": 2.73}}, "charge_e": -0.32, "volume_Å³": 14.1, "moment_μB": 0.0}, "host_atoms_displaced_over_1_Å_at_the_start": {"Ru": 1, "Ti": 1}, "rise_in_the_cell's_pressure_on_insertion_GPa": 1.36, "estimated_change_at_a_relaxed_volume_eV": {"solution_energy": -0.03, "barrier": -0.02}, "at_the_top": {"neighbours": {"Ru": {"count": 4, "shortest_Å": 2.63, "mean_Å": 2.69}, "Ti": {"count": 5, "shortest_Å": 2.5, "mean_Å": 2.68}}, "charge_e": -0.34, "volume_Å³": 15.0, "moment_μB": 0.0}, "moving_most_across_the_top": "the guest", "at_the_end": {"neighbours": {"Ru": {"count": 4, "shortest_Å": 2.47, "mean_Å": 2.57}, "Ti": {"count": 5, "shortest_Å": 2.5, "mean_Å": 2.62}}, "charge_e": -0.47, "volume_Å³": 14.7, "moment_μB": 0.0}, "jump_Å": 2.38, "neighbours_left_behind": 5, "other_atoms_that_moved_over_1_Å": ["Ti 1.7", "Ti 1.1"], "band": [[0.0, 0.0], [0.3, 0.15], [0.6, 0.36], [1.0, 0.39], [1.4, 0.57], [1.6, 0.79], [2.1, 0.54], [2.4, 0.48]], "other_bands'_tops_eV": ["0.79", "0.79", "0.79", "1.20", "1.35"], "moved_with_spin": false, "rise_in_the_cell's_pressure_from_start_to_top_GPa": 0.27}}], "run_times": ["a search for paths on the learned potential PET-MAD-S 1.6 (101 atoms): 2,205 s on 16 vCPUs (Intel Xeon).", "r²SCAN relaxations and elastic bands in our DFT code, for a guest in a void, 15 runs (101 atoms): 48 to 123 s each on one H100.", "searches for saddles and their ends with a learned potential, and not DFT, 8 runs (101 atoms): 84 to 194 s each on one shared H100.", "searches for lower electronic states, and single points in r²SCAN, PBEsol and RPBE, in our DFT code, 10 runs (100 to 101 atoms): 37 to 178 s each on one H100.", "a search for paths on the learned potential PET-MAD-S 1.6 (101 atoms): 1,093 s on 4 vCPUs (AMD EPYC).", "r²SCAN relaxation of an element's crystal in our DFT code (2 atoms): 9 s on 8 vCPUs (AMD EPYC).", "PBEsol relaxation of an element's crystal in our DFT code (2 atoms): 6 s on 8 vCPUs (AMD EPYC).", "RPBE relaxation of an element's crystal in our DFT code (2 atoms): 7 s on 8 vCPUs (AMD EPYC).", "searches for lower electronic states, and single points in r²SCAN, PBEsol and RPBE, in our DFT code, 2 runs (100 atoms): 41 to 43 s each on one H200."]}